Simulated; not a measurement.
{"fragment": "Al(CH3)Br2", "formula": "AlCH3Br2", "face": "Al₃Ti(110)", "about": "Part of a network of reactions for the thermal atomic layer deposition of Al3Ti on itself. The slab was cut from the crystal at rev-vdW-DF2's lattice (a = 3.833, c = 8.610 Å), and is 8.1 Å thick, with its lowest 57% of atoms held and Al outermost. In rev-vdW-DF2 it had the lowest surface energy of 23 endings of 9 low-index faces that aren't polar, each in its smallest cell, at chemical potentials midway between those of the film's equilibria with its two neighbouring solids. In rev-vdW-DF2's tests of this slab with Cl, CO and an adatom, a finer k-mesh than the energies' moved an energy of adsorption by up to 0.03 eV (1.9%), a wider cell (where the site was the same) by 0.007 eV (0.5%), and more held layers by 0.07 eV (4.5%), where the percentages are of those energies' mean size.", "method": "Plane-wave PAW DFT. rev-vdW-DF2 made the structures and vibrations, from starts that learned potentials proposed, and r²SCAN+rVV10, optB88-vdW and RPBE are single points on those structures. optB88-vdW is close kin to rev-vdW-DF2, so their agreement shows little, and RPBE has no dispersion, so it binds large fragments too weakly. A star marks what is adsorbed. Each fragment is alone in its cell on a clean face, where a film that grows is crowded and rough. Energies are electronic, with no zero-point energy unless they say so. The slab is Al66Ti18, with its lowest 48 atoms held, in a cell of 1.40 nm² by 25 Å, with a dipole correction. Its k-mesh is 2×2 shifted for structures and 3×3 shifted for energies, which are extrapolated from a Gaussian smearing of 0.2 eV. Each energy had a search for lower electronic states. rev-vdW-DF2's also tested for a magnet, and the other methods have spin only where it found one. Free molecules and solids were relaxed in rev-vdW-DF2 too, in cells and meshes of their own, and each method has one cutoff for them and the slab. Atoms count as bonded within 1.22 times the sum of their covalent radii plus 0.1 Å, and hollows of different stacking aren't told apart. Wavenumbers are with the slab held still, so by the reduced mass the stretch of a bond to one of its atoms is too low, by up to about half where that atom is much the lighter.", "search": "The learned potential PET-MAD relaxed 112 starts, which were made by docking it at random sites. It then tried 64 changes to the lowest. Another learned potential relaxed 144 more starts. DFT relaxed 3 of the proposed structures.", "known_errors": ["Against 9 binding energies of H, O and small molecules on Ru, Rh and Ir, derived from measurements, the mean absolute error was 0.33 eV (29% of the mean size) in rev-vdW-DF2, 0.49 (43%) in r²SCAN+rVV10, 0.33 (29%) in optB88-vdW and 0.29 (25%) in RPBE. In rev-vdW-DF2, all of them were too strong. RPBE's error is mostly that of NH₃ and two alkanes, which it binds too weakly or not at all. In rev-vdW-DF2, 7 differences between them of over 0.2 eV (0.61 on average) were 25% off, and 100% had the right sign. So rev-vdW-DF2 missed our pass mark (0.2 eV and 25%, with differences under 50% off and 85% right in sign). Trends between faces are barely tested. No measured case had a halogen, a precursor or a large ligand, or was on Mo or a compound.", "In all 26 whole reactions that were checked against tabulated enthalpies (of metal halides, carbonyls and RuO₄), all four methods put the way from the gaseous precursor to the film too far uphill, by a mean 1.6 to 1.9 eV a molecule (47% to 57% of the mean size). Their spread doesn't show this error, and how it's shared among the steps is unknown.", "A random 75 early fragments were searched again, about three times as hard and from another seed. In rev-vdW-DF2 that found a state over 0.1 eV lower (3% of a mean formation energy) in 6 of them, by at most 0.8 eV. The larger ones among them had had about 50 to 65 starts on PET-MAD, where later ones have 112."], "first_starts_that_became_something_else_on_PET-MAD": {"Al(CH3)Br* + Br*": 2, "Al(CH3)* + 2 Br*": 2}, "adsorption_energy_eV": {"reaction": "Al(CH3)Br2(g) → Al(CH3)Br2*", "rev-vdW-DF2": -1.87, "r²SCAN+rVV10": -1.96, "optB88-vdW": -1.85, "RPBE": -0.99, "range": "0.97 eV, 58% of their mean size (0.11 eV without RPBE)", "signs": "agree"}, "formation_energy_eV": {"reaction": "Al(solid) + 2 HBr(g) + CH4(g) → Al(CH3)Br2* + 1.5 H2(g)", "rev-vdW-DF2": -3.38, "r²SCAN+rVV10": -3.5, "optB88-vdW": -3.6, "RPBE": -2.42, "range": "1.18 eV, 37% of their mean size (0.22 eV without RPBE)", "signs": "agree"}, "desorption": {"about": "Whole, by detailed balance with an ideal gas, assuming that every collision sticks with no barrier, on 15 sites a nm². It may react sooner. The adsorbate's atoms vibrate harmonically on a rigid slab, with imaginary modes and those under 50 cm⁻¹ raised to that, which understates the entropy of what is loosely bound.", "°C": [200, 300, 400], "rev-vdW-DF2_zero_point_change_on_adsorbing_eV": -0.0, "free_energy_of_adsorption_at_10_Pa_eV": {"rev-vdW-DF2": [-0.55, -0.29, -0.03], "r²SCAN+rVV10": [-0.64, -0.38, -0.12], "optB88-vdW": [-0.53, -0.27, -0.01], "RPBE": [0.33, 0.59, 0.85]}, "log10_rate_constant_per_s": {"rev-vdW-DF2": [-2.1, 1.2, 3.5], "r²SCAN+rVV10": [-3.1, 0.4, 2.8], "optB88-vdW": [-1.9, 1.3, 3.6], "RPBE": [7.2, 8.9, 10.0], "range": [10.3, 8.5, 7.2], "range_without_RPBE": [1.2, 0.9, 0.8]}}, "in_rev-vdW-DF2": {"bonded": "Al to 4 Al and 1 Ti; Br to 1 Al (×2)", "bonds_to_the_slab_Å": {"Al1–Ti(s)": [2.79], "Al1–Al(s)": [2.97, 2.98, 3.01, 3.01], "Br2–Al(s)": [2.5], "Br3–Al(s)": [2.49]}, "own_bonds_Å": {"Al1–Br2": 2.63, "Al1–Br3": 2.63, "Al1–C4": 1.98, "C4–H5": 1.1, "C4–H6": 1.1, "C4–H7": 1.1}, "bader_charge_e": -1.05, "bader_charges_e": {"Al1": 1.28, "Br2": -0.81, "Br3": -0.81, "C4": -0.7, "H5": -0.01, "H6": -0.01, "H7": 0.01}, "work_function_eV": {"clean": 4.3, "with_it": 4.66}, "d_band_centre_of_the_bonded_atoms_when_clean_eV": 1.23, "largest_move_of_a_slab_atom_Å": 0.12, "wavenumbers_cm-1": "13 36 39 67 76 115 128 135 145 166 212 216 596 636 647 1169 1386 1387 2918 2991 3006", "poses_and_their_eV_above_it_on_the_structures_mesh": [["Al to 4 Al and 1 Ti; Br to 1 Al (×2)", 0.0], ["Al to 4 Al and 1 Ti; Br to 1 Al (×2)", 0.18]], "structure_Å": "Al1 0.00 0.00 1.55; Br2 1.45 -1.92 2.60; Br3 1.49 1.89 2.60; C4 -1.43 0.03 2.92; H5 -2.01 0.97 2.88; H6 -2.13 -0.80 2.80; H7 -0.98 -0.04 3.92; Ti(s) 0.13 -0.01 -1.24; Al(s) -1.24 -2.17 -0.07; Al(s) 1.54 2.16 0.12; Al(s) 1.54 -2.16 0.12; Al(s) -1.24 2.16 -0.08"}, "run_times": ["a search for a fragment's poses with the learned potential PET-MAD (91 atoms): 446 s on 16 vCPUs (AMD EPYC).", "relaxations with a learned potential, and not DFT (91 atoms): 22 s on one shared H100.", "rev-vdW-DF2 relaxation of a slab, 4 runs (84 to 91 atoms): 22 to 774 s each on 16 vCPUs (AMD EPYC, Intel Xeon).", "rev-vdW-DF2 single point on a slab, with a search for lower electronic states, 3 runs (84 to 91 atoms): 16 to 228 s each on 16 vCPUs (AMD EPYC).", "r²SCAN+rVV10 single point on a slab, with a search for lower electronic states, 2 runs (84 to 91 atoms): 87 to 99 s each on 16 vCPUs (AMD EPYC).", "optB88-vdW single point on a slab, with a search for lower electronic states, 2 runs (84 to 91 atoms): 23 to 51 s each on 16 vCPUs (AMD EPYC).", "RPBE single point on a slab, with a search for lower electronic states, 2 runs (84 to 91 atoms): 21 to 96 s each on 16 vCPUs (AMD EPYC, Intel Xeon).", "rev-vdW-DF2 force constants of an adsorbate by finite differences in the DFT code, 2 runs (91 atoms): 356 to 824 s each on 16 vCPUs (AMD EPYC, Intel Xeon)."]}